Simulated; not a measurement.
{"formula": "HfTa2Se6", "space_group": "C2/m", "property": "plasma frequency and Fermi velocity", "method": {"name": "r²SCAN+rVV10", "program": "The DFT code and BoltzTraP2 26.3.1", "known_error": "In our tests on 28 metals, its plasma frequencies missed the measured ones by 13% in the median and were mostly too high, most of all in the magnets Fe and FeSn, at 1.7 and 2.6 times the measured."}, "notes": ["BoltzTraP2 interpolated the bands from 262 irreducible k-points. The sums over the Fermi surface are at 300 K, without spin–orbit coupling. The plasma frequency is Drude's, unscreened. All electrons are taken to have one mean free path λ, which isn't calculated. Correlations that make electrons heavier are left out."], "structure": {"cell": {"a": 13.954, "b": 3.566, "c": 8.814, "beta": 109.02}, "sites": [["Hf", "2a", 0, 0, 0], ["Ta", "4i", 0.3271, 0, 0.6555], ["Se", "4i", 0.0311, 0, 0.3143], ["Se", "4i", 0.3105, 0, 0.3565], ["Se", "4i", 0.3554, 0, 0.9669]], "relaxed_in": "r²SCAN+rVV10", "starting_structure": "a calculated one, made by putting other elements into a structure from the Materials Project or the Crystallography Open Database and relaxing it with the learned potential PET-OMat"}, "values": {"plasma_frequency_eV": 3.22, "rms_fermi_velocity_1e5_m_per_s": 4.21, "resistivity_times_mean_free_path_1e-16_ohm_m2": 21.5, "lowest_plasma_frequency_eV": 1.09, "highest_plasma_frequency_eV": 4.27, "resistivity_times_mean_free_path_along_best_axis_1e-16_ohm_m2": 13.3, "resistivity_times_mean_free_path_along_worst_axis_1e-16_ohm_m2": 165}, "ground_state": {"method": "r²SCAN+rVV10", "program": "dft", "energy_above_hull_meV_per_atom": 41, "magnetic_order": "none"}, "notes_on_the_results": {"notes": ["The plasma frequency is 4.27 eV along b, 3.41 at 26° from the normal to the ab plane and 1.09 along [10−1], with a root mean square of 3.22. On their own k-mesh, these sums have 0.51 states per eV and atom at the Fermi level.", "The resistivity times λ is 13.3 × 10⁻¹⁶ Ω m² along b, 17.1 at 26° from the normal to the ab plane and 165 along [10−1], with a harmonic mean of 21.5."]}, "run_times": {"this_property": ["r²SCAN+rVV10 single point with band energies, 3 runs (9 atoms, 225 k-points): from 8 s (bands at 124 k-points) to 16 s (bands at 320 k-points) on 16 vCPUs (AMD EPYC), summing to 39 s.", "BoltzTraP2, band interpolation and Boltzmann transport, 2 runs (9 atoms, 5 bands): 3 s (124 irreducible k-points) and 3 s (262 irreducible k-points) on 4 vCPUs (AMD EPYC).", "Together these used 11 vCPU-minutes."]}}